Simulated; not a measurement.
{"material": "amorphous B₅₉H₄₁ at 1.820 g/cm³", "nominal_atomic_percent": {"B": 59.0, "H": 41.0}, "how_its_cells_were_made": "Learned potentials (NEPs) cooled 6 melts of about 141 atoms (starting temperature 2100 to 2500 K) at 4.6 to 22 K/ps, at the stated density. Of several coolings of each, the amorphous one of lowest energy was annealed by the learned potential PET-MAD. The amorphous ones were 6 from NEP89. VASP, in r²SCAN+rVV10 without spin, then relaxed each glass's atoms at 0 K. Springs hindered gas molecules from forming while it was hot. The density is an input. So fast a quench leaves far more dangling bonds than a real film has, and the composition may really crystallise or unmix.", "remarks": ["Some of these results are doubtful; see the notes after them."], "cell": "Number 3 of 4. One cell's values scatter about the glass's.", "atoms_in_the_cell": {"B": 84, "H": 58}, "structure": {"method": "A learned potential's quench, last relaxed in r²SCAN+rVV10 by our DFT code.", "cubic_cell_side_angstrom": 9.589, "positions_angstrom": {"B": [[0.8, 3.96, 4.57], [8.06, 4.18, 7.44], [0.86, 9.13, 2.43], [6.88, 3.47, 4.1], [6.75, 1.85, 8.36], [7.54, 6.81, 6.04], [4.06, 8.6, 8.51], [1.65, 3.8, 6.09], [4.69, 6.8, 1.04], [5.95, 6.17, 5.93], [8.42, 6.86, 7.41], [4.06, 1.8, 4.46], [0.42, 2.67, 5.65], [4.01, 0.28, 9.59], [5.63, 3.15, 6.14], [4.51, 8.03, 2.18], [0.69, 2.34, 3.99], [0.36, 7.93, 1.23], [3.56, 3.21, 3.7], [8.89, 5.41, 8.2], [8.56, 2.84, 6.43], [9.42, 0.06, 1.1], [7.15, 1.58, 4.03], [4.46, 3.29, 2.23], [4.41, 7.04, 8.94], [8.11, 8.11, 8.56], [5.96, 8.63, 4.65], [3.9, 0.12, 1.79], [6.28, 4.35, 7.13], [7.07, 2.29, 5.59], [0.66, 5.28, 9.55], [2.83, 0.99, 5.41], [6.38, 1.08, 2.65], [7.66, 6.49, 8.9], [5.58, 7.51, 3.41], [1.72, 6.71, 0.51], [6.86, 3.6, 8.59], [0.08, 8.12, 7.65], [8.62, 5.51, 0.31], [1.82, 2.04, 6.46], [1.12, 1.05, 1.43], [3.1, 6.76, 1.89], [2.49, 4.45, 4.62], [0.98, 0.43, 9.38], [8.38, 7.33, 0.65], [3.36, 6.05, 0.25], [0.18, 6.24, 1.37], [2.75, 7.31, 8.7], [7.32, 3.97, 5.8], [1.71, 7.36, 7.39], [1.5, 7.37, 2.41], [7.01, 6.42, 3.32], [7.74, 1.45, 7.01], [5.47, 2.94, 7.85], [5.98, 1.61, 6.83], [8.27, 2.65, 8.16], [2.65, 1.1, 0.64], [2.35, 0.6, 2.42], [7.17, 5.54, 4.86], [6.07, 3.84, 2.38], [7.24, 8.09, 3.6], [2.56, 9.55, 8.78], [8.21, 6.92, 4.45], [2.28, 1.58, 3.81], [7.33, 2.65, 2.57], [2.3, 4.34, 7.67], [7.57, 8.34, 5.25], [3.31, 4.5, 6.22], [1.42, 8.27, 9.02], [4.91, 7.31, 5.09], [1.14, 1.14, 5.14], [1.81, 5.84, 8.21], [5.47, 0.94, 4.1], [9.42, 8.65, 9.33], [4.66, 1.43, 2.63], [2.91, 8.54, 2.71], [5.0, 8.45, 0.44], [1.9, 3.4, 3.35], [5.58, 5.96, 4.22], [6.17, 7.86, 6.19], [0.41, 6.38, 7.12], [5.1, 4.16, 3.71], [5.74, 2.37, 1.69], [4.35, 3.52, 5.12]], "H": [[3.8, 3.72, 1.37], [4.35, 8.86, 7.41], [0.57, 1.08, 8.5], [6.52, 6.26, 8.95], [5.99, 8.36, 7.22], [7.36, 5.94, 2.33], [5.61, 5.48, 7.02], [2.27, 3.45, 8.45], [8.34, 9.15, 5.55], [4.43, 2.98, 8.41], [8.26, 0.42, 6.96], [1.26, 6.96, 3.48], [4.92, 6.44, 8.09], [6.41, 4.74, 1.75], [6.68, 4.12, 0.03], [9.45, 2.03, 3.23], [3.61, 4.03, 7.35], [5.83, 2.2, 0.56], [9.16, 2.55, 8.93], [0.01, 4.8, 4.3], [1.61, 1.82, 7.58], [7.6, 7.78, 1.38], [8.13, 0.94, 4.22], [6.66, 1.03, 9.19], [0.29, 9.12, 3.45], [6.13, 8.75, 0.38], [3.13, 1.9, 6.32], [7.99, 3.57, 3.33], [8.24, 2.61, 1.81], [2.69, 5.57, 4.33], [3.76, 7.44, 5.29], [7.32, 8.95, 8.4], [7.82, 8.78, 2.87], [0.2, 9.07, 6.96], [3.18, 9.5, 5.77], [2.45, 0.31, 7.67], [1.05, 4.22, 0.33], [3.08, 5.87, 2.66], [5.1, 9.55, 4.81], [1.74, 3.78, 2.24], [2.84, 2.25, 0.43], [4.68, 1.11, 9.09], [2.27, 7.78, 6.44], [1.0, 4.31, 7.02], [2.97, 8.46, 3.89], [3.55, 5.66, 6.24], [5.51, 6.01, 1.27], [4.7, 5.39, 3.5], [9.36, 6.85, 4.26], [3.37, 4.88, 0.18], [6.76, 0.23, 1.95], [8.13, 4.66, 0.94], [0.55, 0.13, 5.22], [8.31, 0.4, 1.26], [0.49, 5.99, 6.01], [5.26, 0.71, 6.63], [0.16, 5.67, 2.41], [0.58, 2.1, 1.52]]}}, "density": {"method": "It's an input.", "g_per_cm3": 1.82}, "pressure": {"method": "The static pressure at that density, in r²SCAN+rVV10 by our DFT code.", "known_error": "It was within 1.5 GPa of VASP's in 19 films. It depends on the quench, and isn't a prediction of a deposited film's stress.", "caution": "Some of these results are doubtful; see the notes after them.", "gpa": 14.0, "notes_on_the_results": {"caution": ["At this density the quenched network is strongly compressed, so the values below aren't those of a film that is free of stress."]}}, "thermal_conductivity": {"method": "Calculated by the harmonic theory of Allen and Feldman, in r²SCAN+rVV10 without spin, by our plane-wave PAW DFT code. That relaxed the cell's atoms again at its volume, to 0.003 eV/Å, and found its force constants by perturbation theory, at 500 eV and the k-point (¼, ¼, ¼). They were interpolated to 4×4×4 wavevectors, with the long-ranged forces of the Born charges. A mode's diffusivity sums its couplings to the others by the heat flux, and we gave that sum's delta function a Gaussian's standard deviation of 2 meV, which is four spacings of the lower half of the modes. The modes have Bose–Einstein statistics, and the structure is frozen at every temperature. Anharmonicity, the long free paths of sound waves, any electrons' heat and a film's interfaces are left out.", "known_error": "It failed its check, and can read far too low. For 17 films of silicon nitride, silicon and carbon at room temperature, it gave a median 0.7 of the measured value, and 0.4 to 1.0 for eight in ten. It told them apart no better than one constant does. Hydrogenated silicon came out at a third of the measured value, and a bulk diamond-like carbon at under a tenth. Three carbon films read 0.8 to 1.5 at room temperature, and 0.4 to 0.9 at 100 K.", "cautions": ["Some of these results are doubtful; see the notes after them."], "at_300_k_w_per_m_k": 0.791, "along_x_y_and_z_at_300_k_w_per_m_k": [0.81, 0.797, 0.767], "by_temperature_w_per_m_k": {"100 K": 0.326, "150 K": 0.459, "200 K": 0.579, "250 K": 0.692, "300 K": 0.791, "400 K": 0.945, "500 K": 1.05, "600 K": 1.12}, "notes_on_the_results": {"cautions": ["In this cell, halving or doubling the Gaussian changes the value at 300 K by 10%.", "In this cell, halving or doubling the Gaussian changes the value at 100 K by 27%."]}}, "dielectric_response": {"method": "Perturbation theory in r²SCAN+rVV10 by our DFT code, on a shifted 2×2×2 mesh, with the ions' part from the harmonic modes at Γ. One soft mode can dominate that part in a cell.", "known_error": "These weren't checked against measurements, and defect levels in a quenched cell's gap can inflate them. In 16 cells the electronic constant was a median 7% above that of a method in VASP, and the static one 11%.", "electronic_dielectric_constant": 8.55, "static_dielectric_constant": 9.88, "mean_born_charges_e": {"B": 0.11, "H": -0.16}}, "notes_on_the_results": {"remarks": ["At this density 2 of the 6 melts ended with a large hole, or with no network that runs through the cell in all three directions, and are left out."]}, "run_times": ["r²SCAN+rVV10 relaxation, perturbation theory with a field and Allen–Feldman sums in our DFT code (142 atoms): 572 s on 16 vCPUs (AMD EPYC)."]}